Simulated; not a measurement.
{"formula": "Li2EuGeS4", "space_group": "I-42m", "property": "infrared spectrum", "method": {"name": "r²SCAN, from the harmonic vibrations at Γ and the Born charges, with those charges from Berry phases, and with the electronic permittivity in HSE06", "program": "dft", "known_error": "In our tests of r²SCAN on 200 measured infrared and Raman lines of 41 crystals, half of the frequencies were within 1.6% and nine in ten within 7%, soft ones worst, but no intensity was compared with a measurement; none of those tests was on a magnet."}, "notes": ["In our tests HSE06's electronic permittivity was 5% below the measured one in MnO, but 20 and 51% above it in two compounds of Eu.", "By symmetry, the optical modes are 2A1 + 2B1, seen in Raman spectra alone; 4B2 + 6E, seen in both Raman and infrared spectra; and A2, seen in neither.", "Only a few kinds of bond are examined in naming a mode's motion, so it may also stretch others.", "The lines are at their harmonic, transverse frequencies. Stability away from Γ wasn't calculated. Intensities are areas, averaged over directions and for a mole of the formula as it's written. A relative one has the largest as 100, and is null where symmetry forbids the line. Brackets give the direction of the field that is absorbed. Only the main shares of the kinetic energy are given.", "The remaining notes are on the crystal's structure and ground state.", "r²SCAN can make the volume of a compound of divalent Eu 5% too small.", "r²SCAN puts europium's filled 4f states too high, so the real gap may be much wider than r²SCAN's.", "r²SCAN can choose the wrong magnetic order, or give one to a crystal that really has none."], "caution": "The crystal's structure or ground state is in some doubt; see the notes after the results.", "structure": {"cell": {"a": 6.539, "c": 7.691}, "sites": [["Li", "4d", 0, 0.5, 0.25], ["Eu", "2a", 0, 0, 0], ["Ge", "2b", 0, 0, 0.5], ["S", "8i", 0.1973, 0.1973, 0.336]], "relaxed_in": "r²SCAN", "starting_structure": "a measured one from the Crystallography Open Database"}, "values": {"infrared_active_lines": 10, "strongest_line_cm-1": 381, "its_intensity_km_per_mol": 1595, "total_intensity_km_per_mol": 2766, "highest_polar_longitudinal_frequency_cm-1": 452, "lines": [{"frequency_cm-1": 93, "symmetry": "E (⊥ c)", "relative_intensity": 4, "raman_active": true, "kinetic_energy": "Eu 55%, S 25%, Ge 17%"}, {"frequency_cm-1": 100, "symmetry": "B2 (∥ c)", "relative_intensity": 4, "raman_active": true, "kinetic_energy": "Eu 57%, Ge 21%, S 20%", "motion": "stretches Eu–S"}, {"frequency_cm-1": 155, "symmetry": "E (⊥ c)", "relative_intensity": 6, "raman_active": true, "kinetic_energy": "S 91%", "motion": "turns GeS₄ groups"}, {"frequency_cm-1": 189, "symmetry": "A1", "relative_intensity": null, "raman_active": true, "kinetic_energy": "S 100%", "motion": "bends GeS₄ groups"}, {"frequency_cm-1": 191, "symmetry": "E (⊥ c)", "relative_intensity": 7, "raman_active": true, "kinetic_energy": "S 58%, Ge 31%", "motion": "bends GeS₄ groups"}, {"frequency_cm-1": 199, "symmetry": "A2", "relative_intensity": null, "raman_active": false, "kinetic_energy": "S 100%", "motion": "turns GeS₄ groups"}, {"frequency_cm-1": 202, "symmetry": "B2 (∥ c)", "relative_intensity": 24, "raman_active": true, "kinetic_energy": "Li 69%, S 29%"}, {"frequency_cm-1": 219, "symmetry": "B1", "relative_intensity": null, "raman_active": true, "kinetic_energy": "S 73%, Li 27%", "motion": "bends GeS₄ groups"}, {"frequency_cm-1": 223, "symmetry": "B2 (∥ c)", "relative_intensity": 3, "raman_active": true, "kinetic_energy": "S 43%, Ge 31%, Li 25%", "motion": "bends GeS₄ groups"}, {"frequency_cm-1": 260, "symmetry": "B1", "relative_intensity": null, "raman_active": true, "kinetic_energy": "Li 73%, S 27%"}, {"frequency_cm-1": 357, "symmetry": "A1", "relative_intensity": null, "raman_active": true, "kinetic_energy": "S 100%", "motion": "stretches Ge–S symmetrically"}, {"frequency_cm-1": 366, "symmetry": "E (⊥ c)", "relative_intensity": 2, "raman_active": true, "kinetic_energy": "Li 97%"}, {"frequency_cm-1": 381, "symmetry": "E (⊥ c)", "relative_intensity": 100, "raman_active": true, "kinetic_energy": "Li 75%, S 21%"}, {"frequency_cm-1": 391, "symmetry": "B2 (∥ c)", "relative_intensity": 16, "raman_active": true, "kinetic_energy": "S 72%, Ge 27%", "motion": "stretches Ge–S antisymmetrically"}, {"frequency_cm-1": 396, "symmetry": "E (⊥ c)", "relative_intensity": 8, "raman_active": true, "kinetic_energy": "S 67%, Ge 25%", "motion": "stretches Ge–S antisymmetrically"}]}, "ground_state": {"method": "r²SCAN", "program": "dft", "energy_above_hull_meV_per_atom": 0, "magnetic_order": "antiferromagnetic", "kind_of_order_is_decided_in_this_method": false}, "notes_on_the_results": {"notes": ["The Born charges, as means over directions and each element's atoms, are 1.07 for Li, 2.46 for Eu, 2.83 for Ge and −1.86 for S. A line's dipole needn't follow from the mean Born charges, since their principal values run from −2.28 to −1.51 for S.", "The remaining notes are on the crystal's structure and ground state.", "The magnetic order is undecided, since the lowest states are too close to rank with confidence."]}, "run_times": {"this_property": ["r²SCAN finite-difference Γ-point phonons with their ground state (16 atoms, 108 k-points, spin-polarised): 3.7 min on 16 vCPUs (AMD EPYC).", "r²SCAN single point with Berry-phase polarisation, 11 runs (16 atoms, 180 k-points, spin-polarised): 15 to 47 s each on 16 vCPUs (AMD EPYC), summing to 5.6 min.", "HSE06 single point (16 atoms, 36 k-points, spin-polarised): 40 s on 16 vCPUs (AMD EPYC).", "HSE06 DFPT permittivity and Born charges with their ground state (16 atoms, 36 k-points, further k-points of its own for the field's response, spin-polarised): 3.4 min on 32 vCPUs (AMD EPYC).", "Together these used 4.5 vCPU-hours."]}}